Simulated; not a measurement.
{"material": "amorphous Si₄₀Al₃₃Hf₂₇ oxide", "family": "amorphous high-κ oxides", "design": {"base": "Al", "second": "Si", "second_percent": 40, "third": "Hf", "third_percent": 27, "fourth": null, "fourth_percent": 0, "nitrogen": 0}, "nominal_atomic_percent": {"Al": 11.64, "Hf": 9.52, "O": 64.73, "Si": 14.11}, "method": "One cell of this glass, which learned potentials quenched from the melt and DFT then relaxed. One cell's values scatter about the glass's. Springs kept the hot anions from pairing. So fast a quench leaves more disorder than a real glass has, and the composition may really crystallise or unmix. VASP then calculated the cells in r²SCAN+rVV10 at one k-point, without spin. A cell counts as relaxed if no force is over 0.15 eV/Å. A learned potential proposes how the ions follow a strain or a field, and directions in which it slides are pinned. That can leave one cell's modulus a fifth too high. The moduli are Voigt's averages, an upper bound. Neighbours are counted within 1.32 times the cation's usual distance to its three nearest anions, and their means are over the cations. The mean bond length averages each kind of bond's median. The formation energy is from the elements' crystals and molecules, whose runs had their own cutoff and k-meshes, with no correction. The electrons' responses are plain r²SCAN's. The spectrum is of independent electrons on a finer mesh, with the empty bands raised by HSE06's shift. Tauc's line is fitted where α is 30,000 to 200,000 per cm, and no gap is given where it ends well below the cells' lowest transitions. The index is at 633 nm, from ε∞ in a finite field, with that spectrum's dispersion.", "check_against_measurements": {"summary": "Against measurements on dense films and bulk glasses of oxides and oxynitrides, this method's mean error, and its root-mean-square error in a change, were: density 1% low and 5% (45 cases); Young's modulus 18% low and 21% (29 cases); index 1% high and 3% (34 cases); dielectric constant κ 3% low and 37% (76 cases); Tauc gap 13% low and 23% (31 cases, and 1 with no value). Over amorphous materials of all sorts, they were 1% high and 2% for 50 bond lengths, and 1% high and 13% for 53 coordination numbers. No formation energy or thermal conductivity was compared.", "properties": {"density": {"bar": "met", "least_change_taken_as_resolved": "12%"}, "Young's modulus": {"bar": "missed, with an error in a change of 21% (23% among films), against a bar of 11% and 64% for predicting no change", "least_change_taken_as_resolved": "26%"}, "refractive index": {"bar": "missed, with an error in a change of 4.1% among films, against a bar of 3.5% and 19% for predicting no change", "least_change_taken_as_resolved": "7%"}, "dielectric constant κ": {"bar": "missed, with an error in a change of 37% (45% among films), against a bar of 15% and 90% for predicting no change", "least_change_taken_as_resolved": "57%"}, "Tauc gap": {"bar": "missed, with an error in a change of 23%, against a bar of 9% and 39% for predicting no change", "least_change_taken_as_resolved": "26%"}, "mean bond length": {"bar": "missed, with an error in a change of 2.7% among films, against a bar of 2% and 22% for predicting no change", "least_change_taken_as_resolved": "4%"}, "mean coordination number": {"bar": "missed, with an error in a change of 13% (15% among films), against a bar of 10% and 69% for predicting no change", "least_change_taken_as_resolved": "17%"}}}, "atoms_in_the_cell": {"Al": 12, "Hf": 10, "O": 66, "Si": 14}, "density_g_per_cm3": 4.685, "youngs_modulus_gpa": 117.012, "mean_coordination": 4.806, "mean_bond_length_angstrom": 1.847, "formation_energy_ev_per_atom": -3.216, "static_dielectric_constant": 8.92, "refractive_index": 1.723, "tauc_gap_ev": 6.191, "bulk_modulus_gpa": 77.375, "shear_modulus_gpa": 46.882, "electronic_dielectric_constant": 2.916, "hse06_gap_between_levels_at_gamma_ev": 5.66, "failures": [], "structure_from_the_learned_potential": {"cubic_cell_side_angstrom": 10.819, "positions_angstrom": {"Al": [[3.086, 4.042, 1.088], [7.827, 0.612, 6.052], [3.844, 9.801, 7.569], [10.522, 10.155, 6.004], [5.337, 1.384, 2.514], [6.004, 1.335, 8.055], [1.095, 9.203, 0.02], [8.363, 8.4, 7.031], [7.662, 5.566, 6.063], [9.466, 9.872, 9.668], [4.652, 0.901, 5.037], [3.457, 3.21, 7.132]], "Hf": [[0.81, 4.419, 3.147], [6.961, 9.271, 3.723], [9.376, 1.423, 3.528], [0.935, 1.142, 8.844], [9.555, 4.857, 0.321], [9.909, 7.106, 4.798], [3.723, 0.402, 10.226], [1.448, 1.602, 5.173], [10.44, 6.636, 8.79], [1.045, 9.234, 3.153]], "O": [[2.175, 2.783, 2.006], [8.283, 2.986, 3.554], [8.898, 10.153, 6.73], [8.057, 8.331, 5.098], [5.371, 1.624, 9.888], [1.968, 5.356, 1.619], [3.581, 4.902, 6.984], [2.709, 8.727, 3.892], [3.037, 9.361, 10.669], [8.295, 2.93, 10.696], [6.466, 2.161, 1.518], [9.763, 0.928, 9.763], [6.037, 0.895, 6.254], [7.661, 9.915, 9.795], [7.633, 4.653, 1.533], [3.706, 7.229, 5.803], [10.292, 2.935, 7.86], [8.499, 5.596, 4.411], [10.69, 3.06, 0.238], [2.063, 1.311, 10.483], [7.753, 8.826, 1.99], [0.225, 8.561, 5.55], [3.937, 0.93, 1.482], [3.527, 3.627, 10.267], [1.076, 7.678, 9.907], [7.99, 0.139, 4.312], [9.352, 1.105, 1.587], [8.987, 6.702, 6.695], [9.014, 5.467, 9.371], [6.092, 4.096, 10.325], [5.494, 0.043, 3.624], [2.953, 0.316, 8.331], [10.013, 9.278, 0.516], [0.568, 10.091, 9.381], [5.412, 8.386, 10.147], [9.5, 8.438, 8.52], [9.221, 6.802, 0.925], [3.553, 8.289, 8.347], [4.037, 4.936, 4.493], [0.314, 2.472, 3.693], [1.122, 3.533, 5.751], [9.13, 1.838, 5.812], [1.928, 2.985, 8.066], [8.079, 4.086, 6.822], [0.545, 5.558, 10.514], [1.368, 7.972, 1.448], [1.426, 10.701, 1.76], [3.395, 1.878, 5.966], [3.253, 6.727, 10.677], [4.559, 4.183, 1.975], [2.689, 0.855, 3.748], [0.588, 5.421, 7.545], [6.473, 4.659, 3.698], [4.99, 2.935, 8.021], [6.788, 8.384, 7.77], [5.32, 8.233, 4.037], [7.755, 1.673, 7.858], [4.948, 2.463, 3.882], [10.034, 8.261, 3.008], [0.091, 0.007, 4.349], [5.368, 10.405, 8.504], [0.606, 5.95, 4.302], [5.974, 5.863, 6.174], [0.752, 0.538, 6.789], [4.038, 9.892, 5.81], [9.832, 4.666, 2.486]], "Si": [[5.004, 4.097, 3.512], [4.931, 3.219, 9.667], [3.975, 8.486, 4.85], [0.76, 3.876, 7.297], [2.419, 1.162, 2.147], [1.643, 6.63, 0.386], [9.566, 1.919, 0.216], [9.197, 8.25, 1.532], [3.805, 8.057, 9.918], [8.801, 2.741, 7.144], [6.428, 9.171, 9.11], [8.064, 4.534, 3.194], [4.396, 5.759, 5.905], [6.962, 3.415, 0.694]]}}, "structure_relaxed_by_dft": {"cubic_cell_side_angstrom": 10.804, "positions_angstrom": {"Al": [[3.118, 4.072, 1.029], [7.844, 0.656, 6.015], [3.737, 9.864, 7.592], [10.526, 10.172, 6.124], [5.304, 1.347, 2.533], [6.056, 1.287, 8.06], [1.1, 9.242, 0.08], [8.391, 8.431, 6.979], [7.6, 5.661, 6.038], [9.413, 9.839, 9.651], [4.692, 0.826, 5.108], [3.438, 3.119, 7.139]], "Hf": [[0.975, 4.372, 3.158], [6.929, 9.287, 3.76], [9.393, 1.476, 3.526], [0.921, 1.303, 9.05], [9.49, 5.064, 0.378], [9.919, 7.16, 4.78], [3.918, 0.302, 10.244], [1.469, 1.522, 5.119], [10.488, 6.686, 8.709], [1.12, 9.408, 3.123]], "O": [[2.205, 2.803, 1.946], [8.353, 3.088, 3.519], [8.859, 10.2, 6.731], [8.054, 8.368, 5.095], [5.524, 1.587, 9.889], [2.055, 5.386, 1.596], [3.606, 4.822, 7.028], [2.677, 8.689, 3.924], [3.109, 9.302, 10.66], [8.473, 3.081, 0.083], [6.497, 2.147, 1.59], [9.458, 0.846, 9.66], [6.061, 0.834, 6.272], [7.604, 9.755, 9.794], [7.526, 4.721, 1.681], [3.607, 7.188, 5.827], [10.264, 3.017, 7.781], [8.374, 5.707, 4.288], [0.14, 2.624, 10.498], [2.267, 1.263, 10.71], [7.712, 8.905, 2.02], [0.151, 8.528, 5.753], [3.997, 0.836, 1.47], [3.63, 3.605, 10.238], [1.064, 7.718, 9.903], [7.949, 0.206, 4.268], [9.486, 1.166, 1.573], [8.97, 6.708, 6.647], [8.985, 5.672, 9.366], [6.205, 4.033, 10.328], [5.447, 0.024, 3.668], [2.979, 0.425, 8.448], [9.943, 9.215, 0.489], [0.573, 10.215, 9.497], [5.386, 8.214, 10.016], [9.548, 8.486, 8.443], [9.122, 6.807, 1.199], [3.448, 8.318, 8.288], [3.852, 4.899, 4.508], [0.328, 2.481, 3.744], [1.286, 3.48, 5.757], [9.119, 1.891, 5.746], [1.936, 2.995, 8.12], [8.053, 4.145, 6.69], [0.507, 5.585, 10.523], [1.375, 7.964, 1.468], [1.33, 10.571, 1.487], [3.397, 1.774, 5.951], [3.218, 6.657, 10.578], [4.557, 4.169, 1.995], [2.356, 0.677, 3.446], [0.638, 5.427, 7.5], [6.285, 4.496, 3.929], [5.0, 2.848, 8.007], [6.791, 8.345, 7.665], [5.304, 8.22, 4.125], [7.75, 1.765, 7.799], [4.772, 2.386, 3.879], [10.065, 8.43, 3.053], [0.031, 10.795, 4.423], [5.34, 10.343, 8.504], [0.509, 5.917, 4.253], [5.897, 5.898, 6.133], [0.761, 0.607, 6.842], [3.974, 9.888, 5.833], [10.218, 4.401, 2.129]], "Si": [[4.814, 4.016, 3.563], [5.029, 3.172, 9.647], [3.928, 8.453, 4.895], [0.808, 3.874, 7.264], [2.332, 1.144, 1.751], [1.643, 6.643, 0.414], [9.597, 1.85, 0.116], [9.174, 8.333, 1.624], [3.758, 7.992, 9.835], [8.79, 2.817, 7.065], [6.401, 9.05, 9.036], [7.766, 4.541, 3.327], [4.314, 5.73, 5.923], [7.018, 3.417, 0.792]]}}, "run_times": ["melt and quench on the learned potential PET-MAD-S 1.6 (with VASP's single points, to correct its pressure), 6 runs (97 to 102 atoms): 4,278 to 4,671 s each on 4 vCPUs (AMD EPYC).", "r²SCAN+rVV10 relaxation in VASP, 6 runs (97 to 102 atoms): 226 to 598 s each on 16 vCPUs (AMD EPYC, Intel Xeon).", "r²SCAN response to a field in VASP, 4 runs (99 to 102 atoms): 719 to 2,348 s each on 16 vCPUs (AMD EPYC, Intel Xeon).", "r²SCAN+rVV10 force constants in VASP, 4 runs (99 to 102 atoms): 577 to 912 s each on 16 vCPUs (AMD EPYC).", "r²SCAN+rVV10 elastic constants in VASP, 6 runs (97 to 102 atoms): 557 to 1,780 s each on 16 vCPUs (AMD EPYC, Intel Xeon).", "HSE06 levels in VASP, 4 runs (99 to 102 atoms): 119 to 244 s each on 16 vCPUs (AMD EPYC, Intel Xeon).", "r²SCAN optical spectrum in VASP, 4 runs (99 to 102 atoms): 475 to 1,101 s each on 16 vCPUs (AMD EPYC, Intel Xeon)."]}